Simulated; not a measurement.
{"formula": "Ba3Al(BO3)3", "space_group": "R-3", "property": "point defect", "of": {"defect": "B on Al's site", "site_is_one_of": [["Al", "3a", 0, 0, 0], ["Al", "3b", 0, 0, 0.5]]}, "method": {"name": "DD-RSH-CAM supercell at one k-point, with the atoms held where r²SCAN left them after a search in PBEsol, and corrected for its size", "program": "VASP 6.6.1, with our DFT code for the band gap and the permittivities, and pydefect 0.10.1 for the correction"}, "notes": ["Charges from +2 to −4 were calculated, in a supercell of 128 atoms whose images lie 12.6 Å apart. There, at one mean-value k-point, away from Γ, VASP relaxed 26 defect structures with PBEsol, and then, with r²SCAN, the best at each charge that the defect held. A relaxation stops, often at its first step in the second functional, once it is predicted to gain under 4 meV more in the first or 8 meV in the second, and that gain is counted. One that runs out of steps may have up to 50 meV left. The size correction (after Kumagai and Oba) uses a static permittivity of 10.1 to 10.5 by axis.", "An electron that might trap itself beside it wasn't sought. This B has no valence electron left to give once the defect's charge is 0, so at +2 the further holes are on the host's atoms. Only the nearest neighbours are listed, so longer bonds may be left out.", "The remaining notes are on the crystal's structure and ground state.", "The gap in r²SCAN is typically 20 to 30% too narrow, by our tests."], "caution": "Some of these results are doubtful; see the notes after them.", "values": {"host_band_gap_eV": 8.27, "stable_charges": null, "transition_levels": [{"charges": "+2/0", "above_valence_band_eV": null, "below_conduction_band_eV": null}, {"charges": "0/-1", "above_valence_band_eV": 6.77, "below_conduction_band_eV": 1.5}, {"charges": "-1/-2", "above_valence_band_eV": 6.83, "below_conduction_band_eV": 1.43}, {"charges": "-2/-3", "above_valence_band_eV": 7.46, "below_conduction_band_eV": 0.81}, {"charges": "-3/-4", "above_valence_band_eV": 8.02, "below_conduction_band_eV": 0.25}]}, "structure": {"cell": {"a": 12.593, "c": 9.005}, "sites": [["Ba", "18f", 0.0377, 0.4717, 0.3012], ["Al", "3a", 0, 0, 0], ["Al", "3b", 0, 0, 0.5], ["B", "18f", 0.051, 0.173, 0.2333], ["O", "18f", 0.0153, 0.2562, 0.1935], ["O", "18f", 0.0268, 0.8914, 0.1315], ["O", "18f", 0.044, 0.1422, 0.3821]], "relaxed_in": "r²SCAN", "starting_structure": "a guess, made by putting other elements into another crystal's structure, and relaxing or resizing it with learned potentials"}, "ground_state": {"method": "r²SCAN", "program": "our DFT code", "energy_above_hull_meV_per_atom": 2, "magnetic_order": "none"}, "notes_on_the_results": {"notes": ["VASP then ran DD-RSH-CAM on seven of the defect's structures and on the perfect cell, with the atoms held. Those are the states that were stable in r²SCAN or might become so, and the hybrid hasn't tested any other charge. The valence-band top is the perfect cell's highest level, moved by r²SCAN's step from its k-point to the true top, and the gap of 8.3 eV is DD-RSH-CAM's by our DFT code. DD-RSH-CAM's share of exact exchange falls from 100% at short range to 31% at long range, which is the inverse of the crystal's electronic permittivity, and is half way between at 0.3 Å.", "The study in r²SCAN has these doubts. At a charge of +1, but for the move of the valence-band top to HSE06's, holes are bound hardly more deeply than in the perfect crystal, if at all, and may lie on the host. So that charge isn't counted. Whether a charge more positive than 0 is stable isn't known, since that turns on an energy that this method can't give. The hybrid ran only on its structures, so a level beside a charge of +1 isn't settled here either.", "As the Fermi level rises through the gap, the defect's charge seems to go from +2 to 0, then −1, then −2, then −3, then −4. (+2/0) isn't settled, and came out 2.25 eV above the valence-band top and 6.02 eV below the conduction-band bottom. It takes more than one electron at once, but there the charge +1 lies 0.00 eV higher, so near that a negative U isn't shown. (0/−1) lies 6.77 eV above the valence-band top and 1.50 eV below the conduction-band bottom. (−1/−2) lies 6.83 eV above the valence-band top and 1.43 eV below the conduction-band bottom. (−2/−3) lies 7.46 eV above the valence-band top and 0.81 eV below the conduction-band bottom. (−3/−4) lies 8.02 eV above the valence-band top and 0.25 eV below the conduction-band bottom.", "Counting from the valence-band top, the study from r²SCAN's energies, in HSE06's gap of 6.3 eV, has (+2/+1) at 0.52 eV; (+1/0) at 0.96 eV; (0/−1) at 5.25 eV; (−1/−2) at 5.47 eV; (−2/−3) at 5.95 eV. That puts (+2/+1) 5.82 eV, (+1/0) 5.38 eV, (0/−1) 1.09 eV, (−1/−2) 0.87 eV and (−2/−3) 0.40 eV below HSE06's conduction-band bottom. Not all of that study's levels are settled.", "At a charge of 0, it has 3 O at 1.38 to 1.40 Å, where Al had 6 O at 1.96 Å (of which 3 O are now 2.96 to 3.21 Å away), and lies 0.9 Å off the site. At a charge of −1, with one unpaired electron and 56% of the atoms' spin on one B and one Ba, it has 3 O at 1.37 to 1.40 Å, where Al had 6 O at 1.96 Å (of which 3 O are now 3.01 to 3.27 Å away), and lies 1.0 Å off the site. At a charge of −2, it has 3 O at 1.31 to 1.48 Å, where Al had 6 O at 1.96 Å (of which 3 O are now 3.18 to 3.28 Å away), and lies 1.1 Å off the site, and one B atom has moved 1.0 Å away from the defect's site. At a charge of +2, it has 4 O at 1.46 to 1.51 Å, where Al had 6 O at 1.96 Å (of which 2 O are now 2.44 to 3.17 Å away), and lies 0.8 Å off the site, and one O atom has moved 1.3 Å towards the defect's site, and two O have formed a bond of 1.48 Å. At a charge of −3, with one unpaired electron and 54% of the atoms' spin on one B and one Ba, it has 3 O at 1.33 to 1.48 Å, where Al had 6 O at 1.96 Å (of which 3 O are now 3.19 to 3.35 Å away), and lies 1.1 Å off the site, and one B atom has moved 1.0 Å away from the defect's site.", "At a charge of +2, DD-RSH-CAM leaves a force of 1.8 eV/Å, net of any in the perfect cell, on an atom, so that state might gain up to some tenths of an eV by relaxing.", "It didn't settle on every site, so a lower one may have been missed. That near the conduction-band bottom, and at so high a charge, (−3/−4) may not lie in the gap at all, given the error of the correction for the cell's size.", "The charge −1 is stable by only 0.03 eV, which is within this method's error, so it may not be stable at all. In the study in r²SCAN, the last electron at a charge of −2, −3 and −4 is bound hardly more deeply, if at all, than one that traps itself in the perfect crystal, which gains 0.78 eV with its self-interaction avoided. So it may belong or pass to the host, and those charges may not be stable. In our tests on nine oxides of Zn, Cd or main-group metals, DD-RSH-CAM's gap was always wider than the measured one, by 0.7 eV on average. So this gap may be too wide, and levels may lie nearer one edge or both than is given."], "on_the_method": {"known_error": "This sort of defect wasn't checked systematically, but donors' levels deeper than 0.1 eV were 0.4 eV from measured ones on average, and anion vacancies' 0.2 eV."}}, "run_times": {"this_property": ["Our DFT code, r²SCAN DFPT permittivity and Born charges with their ground state (32 atoms, 3×3×3 k-mesh, further k-points of its own for the field's response): 15 s on 16 vCPUs (AMD EPYC).", "Our DFT code, RPA@r²SCAN dielectric matrix at one q-point with its ground state (32 atoms, 1 k-point, 1,720 empty bands, 150 eV screening cutoff): 66 s on 16 vCPUs (Intel Xeon).", "Our DFT code, DD-RSH-CAM single point (32 atoms, 3×3×3 k-mesh): 1.8 min on 16 vCPUs (Intel Xeon).", "Our DFT code, DD-RSH-CAM's screened stand-in single point with band energies (32 atoms, 3×3×3 k-mesh, bands at 1 k-point): 2.0 min on 16 vCPUs (Intel Xeon).", "Our DFT code, r²SCAN single point (32 atoms, 3×3×3 k-mesh): 16 s on 4 vCPUs (AMD EPYC).", "Our DFT code, HSE06 single point with band energies (32 atoms, 3×3×3 k-mesh, bands at 1 k-point): 84 s on 16 vCPUs (AMD EPYC).", "Our DFT code, r²SCAN single point with band energies (32 atoms, 54 k-points, bands at 4 k-points): 10 s on 16 vCPUs (AMD EPYC).", "Our DFT code, r²SCAN DFPT Γ-point phonons, permittivity and Born charges with their ground state (32 atoms, 3×3×3 k-mesh, further k-points of its own for the field's response): 43 s on 16 vCPUs (AMD EPYC).", "pydefect, finite-size charge corrections, 36 runs: 2 to 3 s each on 4 vCPUs, summing to 76 s.", "Its runs, timed or not, include those on the perfect crystal, and the semilocal search for the defect's structures."]}}